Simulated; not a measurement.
{"material": "amorphous SiO₂/largely crystalline HfO₂ with an oxide layer of 50% Dy and 50% Ge", "family": "dipole layers between amorphous silica and largely crystalline hafnia", "design": {"dopant": "Ge", "codopant": "Dy", "share": 50}, "added_cations_1e14_per_cm2": {"Dy": 3.63, "Ge": 3.63}, "method": "Learned potentials made this structure. NEP89 quenched the two films, and PET-MAD relaxed them, and then, with every mass set to 25 u, melted the middle of the stack at 5000 K, held it at 3200 K for 4.5 ps, cooled it to 1400 K in 9 ps and then to 100 K, and relaxed it. r²SCAN in our DFT code at 500 eV (PAW, Γ point, dipole correction) then relaxed it for up to 12 steps, towards 0.12 eV/Å. Atoms tagged 0 stayed where the potentials put them, and those tagged 2 moved as one body. The undoped stacks' and crystalline oxides' values were calculated beforehand in our DFT code, with the same PAW files. A threshold shift is the vacuum step of a blank, which is the same stack with a layer of HfO₂, less this stack's. The learned potential is poor for open 4f shells, so it melted Y in place of Dy, and only the DFT relaxation tells the two apart. There Dy is trivalent, with its 4f electrons held in the core, so their levels are left out of the gap.", "check_against_measurements": "This method missed its check: for six elements, differences between mean shifts were 0.32 V off, where 0.25 was allowed and predicting no change gives 0.44. That supports a large change's direction, and not its size. The other quantities are unchecked. Measured with Dy alone, in other stacks: about −0.25 V from a 1 nm cap, of which an unknown share reached the interface (Van Elshocht et al., Journal of Vacuum Science and Technology B 27, 209, 2009). No measured shift was compared for Ge.", "limits": "There is no silicon channel, gate metal or fixed charge, and the layer was put at the interface by hand. The potentials have no explicit long-range electrostatics. PET-MAD's energies favour large dipoles more than r²SCAN's do, so it probably exaggerates differences between layers. The slab's free faces can set its gap. The melt's height is fixed by an assumed volume for each oxide, which the added thickness mostly repeats.", "note": "This is one small glass. Its step scatters from glass to glass by 0.6 to 1.2 V, depending on the layer, so only the mean of many is a prediction. A state's shares are as our DFT code divides it among the atoms, and another division would give other shares.", "caution": "Some of these results are doubtful; see the notes after them.", "zero_of_the_shifts": "The blank only adds HfO₂ to HfO₂, which should shift nothing, yet its vacuum step lies 0.26 ± 0.05 V from that of the stack with no layer, for an unknown cause. So the zero of these shifts is unsure by about that much, and those from the blank were mostly more negative than the measured ones. This layer's mean shift is negative from the blank and positive from the stack with no layer, so the calculation doesn't show which way it moves a threshold.", "threshold_shift_of_all_cells_V": {"mean": -0.188, "standard_error": 0.068, "cells": 127, "mean_from_the_stack_with_no_layer": 0.074}, "r2SCAN": {"vacuum_step_hafnia_less_silica_eV": -0.803, "slab_gap_eV": 3.772, "highest_filled_state_shares": {"O": 0.94, "Si": 0.0, "Hf": 0.04, "Ge": 0.01, "Dy": 0.0}, "lowest_empty_state_shares": {"O": 0.57, "Si": 0.0, "Hf": 0.23, "Ge": 0.17, "Dy": 0.02}, "threshold_shift_V": -0.299, "largest_force_left_eV_per_angstrom": 0.088, "dopants": {"Dy": {"effective_coordination_number": 5.37, "oxygen_bond_angstrom": 2.258, "share_of_its_oxygens_on_Si": 0.29, "share_of_its_oxygens_on_Hf": 0.57}, "Ge": {"effective_coordination_number": 3.86, "oxygen_bond_angstrom": 1.756, "share_of_its_oxygens_on_Si": 0.13, "share_of_its_oxygens_on_Hf": 0.53}}, "Si_O_Si_bridges": 44, "oxygens_on_one_Si": 8, "O_O_bonds": 0}, "structure_from_the_learned_potentials": {"cell_angstrom": [10.5, 10.5, 29.0], "elements": "O Si O Si O O Si Si O Si O Si O O O O Si O O O O Si Si O O O Si O O O O O Si O O O O Si O O O O Si O O Si Si Si O O O Si O O Si O O O O O O Si Si O O O O O Si Si Si Si O O O O O Hf O Hf O Hf O O O O Hf O O O Hf O O O Hf Hf O O O O O Hf O O O Hf O O O O O Hf Hf Hf Hf Hf Hf O O Hf O O O O Hf Hf O Hf O O Hf O Hf O O O O Hf Hf Hf O O O O Ge O O Ge Ge O O O O O O Dy O O O O Dy Dy O Ge O Dy", "tags": "1100011110000011101010000110011010101000100101000000110010011111111111001212111211112212122112111112212212221221121221222122121222221111221212111111111111111111111111", "positions_angstrom": [[2.577, 0.556, 13.211], [6.93, 2.283, 11.177], [5.775, 4.204, 5.505], [0.482, 7.724, 6.148], [7.397, 4.171, 7.515], [2.794, 3.784, 9.955], [5.628, 10.392, 10.832], [0.272, 7.956, 13.477], [6.768, 3.51, 12.217], [7.151, 4.893, 6.068], [1.87, 5.605, 8.384], [2.647, 4.184, 8.394], [4.549, 8.046, 6.406], [10.038, 4.964, 7.38], [7.081, 2.66, 9.616], [6.951, 5.287, 10.389], [6.293, 6.614, 9.806], [0.224, 9.252, 5.604], [7.552, 7.688, 9.744], [6.677, 8.81, 7.519], [5.552, 1.432, 11.264], [1.114, 0.074, 6.057], [10.056, 5.0, 5.749], [2.691, 8.866, 8.309], [0.391, 0.531, 7.425], [1.462, 8.8, 12.814], [2.66, 4.31, 11.499], [0.072, 7.45, 7.724], [1.223, 1.496, 5.275], [10.16, 6.023, 9.877], [4.66, 10.179, 14.883], [8.544, 4.627, 5.244], [2.918, 9.085, 9.904], [0.797, 4.043, 5.268], [2.787, 3.107, 12.508], [3.434, 2.932, 5.56], [6.815, 10.22, 9.746], [5.918, 7.465, 7.037], [4.088, 4.281, 7.659], [10.306, 6.548, 5.266], [4.018, 7.686, 13.294], [8.363, 1.619, 7.61], [0.286, 5.98, 8.404], [0.198, 0.735, 12.203], [2.669, 10.062, 6.11], [7.468, 4.93, 11.915], [9.507, 0.617, 8.232], [7.537, 9.067, 8.865], [5.611, 6.534, 8.33], [2.092, 7.518, 6.096], [8.942, 9.605, 8.337], [4.738, 3.371, 6.462], [8.229, 1.495, 11.789], [9.808, 1.118, 9.738], [7.131, 2.637, 8.0], [1.788, 3.089, 7.522], [9.086, 4.631, 11.81], [5.706, 2.26, 7.233], [6.842, 6.506, 6.1], [7.219, 6.093, 12.955], [4.348, 9.806, 10.113], [9.432, 0.526, 11.2], [3.994, 7.048, 11.815], [5.43, 7.282, 11.013], [3.775, 5.452, 11.802], [2.935, 7.69, 10.736], [6.079, 9.64, 12.225], [1.877, 10.094, 10.617], [1.579, 10.347, 12.211], [10.286, 5.644, 11.439], [1.808, 2.898, 5.884], [3.081, 8.616, 6.744], [5.242, 5.238, 15.367], [2.025, 8.892, 23.752], [3.08, 2.367, 19.171], [5.525, 8.89, 23.748], [8.255, 2.774, 18.999], [2.558, 9.987, 18.225], [0.443, 3.144, 19.042], [3.776, 2.492, 23.314], [3.39, 8.28, 18.792], [3.855, 6.45, 19.596], [7.39, 2.946, 16.295], [5.685, 7.423, 19.627], [3.778, 3.962, 21.923], [7.278, 3.96, 21.932], [3.466, 4.849, 15.988], [2.034, 6.449, 23.696], [2.197, 9.511, 16.176], [0.275, 3.965, 21.935], [7.275, 2.488, 23.318], [10.12, 8.352, 16.829], [9.001, 5.294, 20.076], [9.025, 6.448, 23.703], [5.566, 9.031, 18.311], [0.268, 10.097, 15.685], [7.214, 5.398, 17.93], [7.38, 8.029, 17.746], [2.901, 6.71, 16.075], [2.029, 3.64, 23.744], [7.279, 1.235, 21.732], [7.094, 1.207, 19.638], [3.784, 6.49, 21.738], [0.268, 1.239, 21.737], [9.802, 9.081, 14.121], [5.528, 5.079, 22.22], [0.273, 9.21, 21.938], [7.278, 6.488, 21.741], [0.432, 5.8, 17.519], [3.774, 9.21, 21.931], [9.023, 3.639, 23.752], [0.36, 1.299, 19.615], [2.315, 2.361, 14.281], [3.777, 7.741, 23.324], [3.591, 8.293, 15.214], [0.275, 7.743, 23.331], [9.025, 5.08, 22.228], [1.884, 4.155, 14.969], [5.527, 1.196, 23.684], [7.276, 7.74, 23.328], [3.774, 1.235, 21.732], [8.997, 0.316, 19.838], [7.278, 9.207, 21.934], [5.527, 6.446, 23.697], [8.867, 9.413, 18.076], [0.274, 2.492, 23.322], [5.176, 4.814, 20.075], [5.526, 10.324, 22.215], [0.278, 6.491, 21.746], [9.023, 8.891, 23.756], [2.024, 10.327, 22.221], [5.523, 3.638, 23.744], [7.651, 6.753, 19.537], [0.809, 7.045, 14.698], [5.683, 10.328, 20.084], [2.114, 5.459, 20.098], [2.024, 1.2, 23.688], [9.024, 10.328, 22.222], [0.329, 5.037, 19.305], [2.029, 5.081, 22.222], [3.822, 2.577, 15.604], [9.022, 1.197, 23.695], [5.772, 2.706, 18.426], [4.328, 0.103, 17.682], [10.313, 6.694, 16.15], [6.876, 0.981, 14.441], [0.542, 0.151, 17.9], [7.306, 3.68, 17.878], [6.124, 9.966, 14.008], [7.045, 0.054, 17.956], [1.219, 5.048, 11.734], [8.858, 6.021, 15.58], [7.011, 8.516, 14.364], [9.039, 8.12, 19.603], [1.891, 0.049, 20.057], [6.787, 6.652, 15.748], [10.004, 7.018, 12.348], [0.496, 1.474, 14.947], [3.789, 4.944, 18.052], [9.001, 9.504, 11.255], [5.449, 1.426, 16.263], [8.74, 1.922, 14.942], [9.004, 0.266, 16.288], [4.259, 3.541, 19.128], [5.114, 8.127, 16.512], [7.828, 8.1, 12.348]]}, "structure_after_r2SCAN": {"cell_angstrom": [10.5, 10.5, 29.0], "elements": "O Si O Si O O Si Si O Si O Si O O O O Si O O O O Si Si O O O Si O O O O O Si O O O O Si O O O O Si O O Si Si Si O O O Si O O Si O O O O O O Si Si O O O O O Si Si Si Si O O O O O Hf O Hf O Hf O O O O Hf O O O Hf O O O Hf Hf O O O O O Hf O O O Hf O O O O O Hf Hf Hf Hf Hf Hf O O Hf O O O O Hf Hf O Hf O O Hf O Hf O O O O Hf Hf Hf O O O O Ge O O Ge Ge O O O O O O Dy O O O O Dy Dy O Ge O Dy", "tags": "1100011110000011101010000110011010101000100101000000110010011111111111001212111211112212122112111112212212221221121221222122121222221111221212111111111111111111111111", "positions_angstrom": [[2.54, 0.475, 13.091], [6.881, 2.248, 11.174], [5.775, 4.204, 5.505], [0.482, 7.724, 6.148], [7.397, 4.171, 7.515], [2.77, 3.697, 9.913], [5.578, 10.348, 10.791], [0.179, 7.835, 13.368], [6.704, 3.482, 12.203], [7.151, 4.893, 6.068], [1.87, 5.605, 8.384], [2.647, 4.184, 8.394], [4.549, 8.046, 6.406], [10.038, 4.964, 7.38], [7.062, 2.637, 9.618], [6.958, 5.26, 10.358], [6.299, 6.595, 9.793], [0.224, 9.252, 5.604], [7.531, 7.689, 9.748], [6.677, 8.81, 7.519], [5.52, 1.381, 11.258], [1.114, 0.074, 6.057], [10.056, 5.0, 5.749], [2.691, 8.866, 8.309], [0.391, 0.531, 7.425], [1.403, 8.745, 12.873], [2.61, 4.195, 11.454], [0.072, 7.45, 7.724], [1.223, 1.496, 5.275], [10.089, 5.926, 9.83], [4.416, 9.979, 14.734], [8.544, 4.627, 5.244], [2.861, 9.013, 9.899], [0.797, 4.043, 5.268], [2.727, 2.967, 12.419], [3.434, 2.932, 5.56], [6.73, 10.223, 9.668], [5.918, 7.465, 7.037], [4.088, 4.281, 7.659], [10.306, 6.548, 5.266], [3.928, 7.537, 13.198], [8.363, 1.619, 7.61], [0.286, 5.98, 8.404], [0.138, 0.65, 12.173], [2.669, 10.062, 6.11], [7.418, 4.895, 11.894], [9.507, 0.617, 8.232], [7.537, 9.067, 8.865], [5.611, 6.534, 8.33], [2.092, 7.518, 6.096], [8.942, 9.605, 8.337], [4.738, 3.371, 6.462], [8.196, 1.485, 11.807], [9.787, 1.152, 9.731], [7.131, 2.637, 8.0], [1.788, 3.089, 7.522], [9.029, 4.562, 11.811], [5.706, 2.26, 7.233], [6.842, 6.506, 6.1], [7.135, 6.071, 12.913], [4.245, 9.787, 10.163], [9.375, 0.514, 11.162], [3.936, 6.922, 11.721], [5.355, 7.2, 10.948], [3.73, 5.33, 11.727], [2.858, 7.592, 10.681], [6.036, 9.522, 12.126], [1.734, 9.944, 10.575], [1.507, 10.253, 12.158], [10.238, 5.532, 11.378], [1.808, 2.898, 5.884], [3.081, 8.616, 6.744], [4.989, 5.015, 15.102], [1.678, 8.562, 23.468], [2.65, 2.018, 18.882], [5.179, 8.56, 23.464], [7.812, 2.576, 18.846], [2.295, 9.807, 18.019], [0.03, 2.911, 18.726], [3.43, 2.163, 23.03], [3.083, 8.049, 18.545], [3.509, 6.167, 19.305], [7.056, 2.748, 16.116], [5.341, 7.106, 19.353], [3.432, 3.632, 21.64], [6.931, 3.631, 21.649], [3.213, 4.669, 15.731], [1.688, 6.119, 23.413], [1.921, 9.344, 15.982], [-0.072, 3.635, 21.652], [6.928, 2.158, 23.035], [9.842, 8.182, 16.609], [8.649, 5.035, 19.801], [8.678, 6.118, 23.42], [5.245, 8.752, 18.063], [0.01, 9.988, 15.538], [6.839, 5.183, 17.676], [7.077, 7.766, 17.505], [2.682, 6.528, 15.962], [1.682, 3.311, 23.46], [6.933, 0.906, 21.449], [6.761, 0.925, 19.367], [3.437, 6.161, 21.454], [-0.079, 0.909, 21.454], [9.577, 8.893, 13.895], [5.182, 4.75, 21.937], [-0.074, 8.881, 21.655], [6.932, 6.159, 21.458], [0.163, 5.628, 17.335], [3.427, 8.88, 21.648], [8.677, 3.31, 23.468], [0.054, 1.07, 19.346], [2.041, 2.231, 14.137], [3.43, 7.412, 23.041], [3.298, 8.115, 15.052], [-0.072, 7.414, 23.048], [8.679, 4.751, 21.944], [1.609, 4.059, 14.692], [5.18, 0.867, 23.4], [6.929, 7.411, 23.044], [3.428, 0.906, 21.449], [8.686, 0.087, 19.521], [6.931, 8.878, 21.65], [5.18, 6.116, 23.414], [8.512, 9.158, 17.825], [-0.073, 2.163, 23.038], [4.789, 4.483, 19.8], [5.18, 9.994, 21.931], [-0.069, 6.161, 21.463], [8.677, 8.562, 23.472], [1.677, 9.998, 21.937], [5.176, 3.309, 23.461], [7.323, 6.504, 19.292], [0.64, 6.902, 14.579], [5.36, 10.025, 19.816], [1.8, 5.124, 19.83], [1.677, 0.871, 23.405], [8.677, 9.998, 21.938], [-0.009, 4.788, 19.072], [1.682, 4.751, 21.938], [3.489, 2.416, 15.488], [8.675, 0.868, 23.411], [5.364, 2.437, 18.157], [4.063, -0.138, 17.444], [10.065, 6.52, 15.968], [6.603, 0.837, 14.275], [0.287, 0.007, 17.622], [6.892, 3.468, 17.695], [5.898, 9.79, 13.901], [6.715, -0.2, 17.68], [1.167, 4.934, 11.666], [8.631, 5.85, 15.362], [6.867, 8.422, 14.313], [8.694, 7.897, 19.378], [1.516, -0.27, 19.821], [6.528, 6.443, 15.462], [9.98, 6.952, 12.185], [0.231, 1.341, 14.793], [3.427, 4.624, 17.789], [8.904, 9.509, 11.128], [5.15, 1.23, 16.063], [8.444, 1.799, 14.777], [8.716, 0.106, 16.069], [3.83, 3.218, 18.863], [4.864, 7.892, 16.258], [7.871, 8.101, 12.389]]}, "notes_on_the_results": {"known_limit": "Where our DFT code holds a lanthanide's 4f shell in the core, it uses pslibrary's PAW files with an added f projector. That projector was set by agreement with VASP, so a repeat in VASP isn't wholly independent. "}, "run_times": ["melt and quench of 2 cells with the learned potential PET-MAD, 64 runs (166 atoms): 1,964 to 5,375 s each on 4 vCPUs (AMD EPYC, Intel Xeon).", "r²SCAN relaxation in our DFT code, 128 runs (166 atoms): 105 to 1,311 s each on 16 vCPUs (AMD EPYC, Intel Xeon).", "HSE06 single point in our DFT code, 4 runs (166 atoms): 472 to 553 s each on 16 vCPUs (AMD EPYC)."]}